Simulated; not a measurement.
{"formula": "Mg4Ag2In5", "space_group": "P2/m", "property": "surface energy and work function", "of": {"face": "(0 0 1)", "terminations": ["MgIn, with In at 1.31 Å beneath it as cut", "In, with Ag at 0.35 Å beneath it as cut"]}, "method": {"name": "r²SCAN on a slab", "program": "dft", "known_error": "In our r²SCAN tests, work functions were 0.2 eV too low on average and up to 0.7 (37 faces of 16 crystals), and five elements' mean surface energies within 21% of measurement; compounds' are untested."}, "notes": ["The surface stress is rough: in our test on one face of a metal, it went from 0.8 to 1.9 N/m with the mesh and the thickness.", "The cut breaks 16.0 Mg–In (3.21 to 3.22 Å), 8.0 In–In (3.16 to 3.49 Å), 8.0 Mg–Ag (2.86 Å) and 4.0 Ag–In (2.88 Å) bonds per nm², for the two new faces together.", "The slab's two sides differ, so its energy and stress are their means, and any pair of numbers is in the order of the terminations.", "The slab is bare and stoichiometric. A learned potential (PET-OMat) chose its cut and starting positions, from which r²SCAN relaxed it, with its middle held. A reconstruction may have been missed, and no other thickness was tried."], "caution": "Some of these results are doubtful; see the notes after them.", "structure": {"cell": {"a": 7.763, "b": 3.23, "c": 9.59, "beta": 92.75}, "sites": [["Mg", "2m", 0.2714, 0, 0.577], ["Mg", "2m", 0.2986, 0, 0.1348], ["Ag", "2n", 0.4179, 0.5, 0.3655], ["In", "1b", 0, 0.5, 0], ["In", "2n", 0.043, 0.5, 0.329], ["In", "2n", 0.352, 0.5, 0.8615]], "relaxed_in": "r²SCAN", "starting_structure": "a calculated one from the Alexandria database", "slab": {"atoms": 22, "thickness_A": 19.2, "surface_cell": {"a": 3.23, "b": 7.76, "gamma": 90.0}}}, "values": {"mean_surface_energy_J_per_m2": 0.65, "work_function_eV": [3.87, 4.13], "mean_tensile_surface_stress_averaged_over_directions_N_per_m": 1.0, "outer_atoms_move_out_from_slab_middle_A": [{"In": 0.07, "Mg": -0.09}, {"In": -0.16}]}, "ground_state": {"method": "r²SCAN", "program": "dft", "energy_above_hull_meV_per_atom": 0, "magnetic_order": "none"}, "notes_on_the_results": {"notes": ["The final run, on a finer mesh than the relaxation's, leaves forces of up to 0.08 eV/Å, so the moves are rough.", "Another cut of this face gives 0.66 J/m², as the mean of its two sides.", "Another cut of this face gives 0.65 J/m²."]}, "run_times": {"this_property": ["The learned potential PET-OMat, first guess at the structure, which DFT may not use (11 atoms): 10 s on 4 vCPUs (Intel Xeon).", "The learned potential PET-OMat, screening and relaxations of candidate slabs, 3 runs (at most 112 atoms): from 43 s (1 face) to 6.0 min (15 faces) on 16 vCPUs, summing to 8.1 min.", "r²SCAN relaxation in a fixed cell, 8 runs (cell with vacuum): from 24 s (22 atoms, 60 k-points, 4 steps) to 1.8 min (44 atoms, 24 k-points, 4 steps) on 16 vCPUs (AMD EPYC), summing to 6.9 min.", "r²SCAN single point, 13 runs: from 18 s (11 atoms, 833 k-points) to 98 s (22 atoms, 119 k-points, cell with vacuum) on 16 vCPUs, summing to 9.4 min.", "Together these used 6.5 vCPU-hours.", "These runs were for 8 cuts of its faces together."]}}